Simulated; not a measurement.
{"formula": "Cs3Rb4NaCl8", "space_group": "R-3m", "property": "Bader charges", "method": {"name": "r²SCAN+rVV10, with Bader's analysis of the density", "program": "our DFT code", "known_error": "In our tests on over 100 crystals, our DFT code's and VASP's mean charges of an element differed by 0.01 e in the median, and by about 0.3 e at most, in perchlorates, where our DFT code's match a calculation with all the electrons."}, "notes": ["A Bader charge is not an oxidation state: in a salt it's usually smaller, and in an alloy it also counts how the atoms share the space.", "Our own script averages the atoms' charges, and gives any maximum of the density on a bond between two like atoms of a non-metal or metalloid to those atoms.", "The remaining notes are on the crystal's structure and ground state.", "The gap of a halide in r²SCAN+rVV10 is typically 25 to 35% too narrow, by our tests."], "structure": {"cell": {"a": 9.356, "c": 22.849}, "sites": [["Cs", "9d", 0.5, 0, 0.5], ["Rb", "3a", 0, 0, 0], ["Rb", "9e", 0.5, 0, 0], ["Na", "3b", 0, 0, 0.5], ["Cl", "6c", 0, 0, 0.2561], ["Cl", "18h", 0.1543, 0.8457, 0.5825]], "relaxed_in": "r²SCAN+rVV10", "starting_structure": "a calculated one from the Alexandria database"}, "values": {"mean_charges_e": {"Cs": 0.84, "Rb": 0.85, "Na": 0.91, "Cl": -0.86}, "mean_basin_volumes_Å3": {"Cs": 38.3, "Rb": 29.1, "Na": 11.9, "Cl": 40.2}}, "ground_state": {"method": "r²SCAN+rVV10", "program": "our DFT code", "energy_above_hull_meV_per_atom": 59, "magnetic_order": "none"}, "notes_on_the_results": {"notes": ["The basins leave out 2% of the cell, where the density is under 0.001 electrons per bohr³.", "The remaining notes are on the crystal's structure and ground state.", "The crystal's relaxation began in space group C2/m with 16 atoms in the primitive cell, and ended within 0.03 Å of the higher symmetry of space group R-3m."]}, "run_times": {"this_property": ["Our DFT code, r²SCAN+rVV10 single point with Bader charges (16 atoms, 4×4×4 k-mesh): 18 s on 16 vCPUs (Intel Xeon)."]}}